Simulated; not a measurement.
{"formula": "La2MnCrO6", "space_group": "P2_1/c", "property": "band gap", "method": {"name": "HSE06, without phonons or spin–orbit coupling", "program": "dft", "known_error": "In our tests on 44 magnetic insulators of 3d metals, HSE06 missed the measured gap, mostly an edge of absorption, by 0.7 eV on average, and was usually too wide."}, "notes": ["Coordinates of k are in the reciprocal axes of the conventional cell.", "The remaining notes are on the crystal's structure and ground state.", "r²SCAN+U can choose the wrong magnetic order, or give one to a crystal that really has none."], "structure": {"cell": {"a": 5.607, "b": 5.631, "c": 9.403, "beta": 125.93}, "sites": [["La", "4e", 0.258, 0.0329, 0.7506], ["Mn", "2a", 0, 0, 0], ["Cr", "2d", 0.5, 0, 0.5], ["O", "4e", 0.172, 0.014, 0.2436], ["O", "4e", 0.2611, 0.7111, 0.0392], ["O", "4e", 0.3271, 0.2201, 0.0384]], "relaxed_in": "r²SCAN+U (U = 1.7 eV on Mn and 1 eV on Cr)", "starting_structure": "a calculated one from the Materials Project"}, "values": {"band_gap_eV": 2.05, "gap_type": "indirect", "valence_top_at": "zone-boundary point k = (0.5, 0, −0.5)", "conduction_bottom_at": "zone-boundary point k = (0.5, 0.5, −0.5)", "least_direct_gap_eV": 2.52, "least_direct_gap_at": "zone-boundary point k = (0.5, 0, −0.5)", "sizes_of_the_largest_moments_within_atomic_spheres_μB": {"Mn": 3.26, "Cr": 2.45}}, "ground_state": {"method": "r²SCAN+U", "program": "dft", "energy_above_hull_meV_per_atom": 26, "band_gap_eV": 0.7, "magnetic_order": "antiferromagnetic"}, "notes_on_the_results": {"notes": ["The remaining notes are on the crystal's structure and ground state.", "Another structure of this formula, one from the Materials Project in space group P-1, lies 6 meV per atom below the crystal."]}, "run_times": {"this_property": ["HSE06 single point with band energies (20 atoms, 36 k-points, bands at 7 k-points, spin-polarised): 80 s on 16 vCPUs (Intel Xeon)."]}}